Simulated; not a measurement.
{"formula": "Gd3Mg2Sb3O14", "space_group": "R-3m", "property": "Mössbauer parameters", "of": {"nucleus": "121Sb"}, "method": {"name": "r²SCAN", "program": "dft", "known_error": "In our tests its isomer shifts missed 16 measured ones by 0.5 mm/s on average, and its quadrupole couplings missed 83 measured ones of various elements, three of them Sb's, by 10% in the median."}, "notes": ["The parameters are for atoms at rest. Velocities are for the γ ray of 37.13 keV. The coupling is eQVzz, for the ground level's tabulated quadrupole moment Q of −543 mb (Stone, IAEA, INDC(NDS)-0833, 2021).", "The hyperfine field rests on the calculated magnetic order, leaves out its orbital and dipolar parts, and isn't given as a value. At Sb in Pd₂MnSb it was 15% too large (Phys. Rev. C 13, OSTI 7362589).", "The isomer shift is against InSb, from the density at the nucleus by a straight line that is fitted to the measured shifts of 16 sites. In our tests that line put InSb itself at +0.47 mm/s, and not at zero. How well it ranks similar crystals hasn't been tested.", "Spin–orbit coupling is left out, which can move the gradients at and beside Gd and Sb. In our tests it moved some heavy elements' by next to nothing, and Bi's in Bi₂Se₃ by over half.", "The gradients are those of the magnetic state, whose order, uneven filling of the orbitals or slight distortion can give a site a gradient or an asymmetry that the structure's symmetry forbids.", "The remaining notes are on the crystal's structure and ground state.", "The gap in r²SCAN is typically 20 to 30% too narrow, by our tests.", "r²SCAN can choose the wrong magnetic order, or give one to a crystal that really has none."], "caution": "The crystal's structure or ground state is in some doubt; see the notes after the results.", "structure": {"cell": {"a": 7.359, "c": 17.374}, "sites": [["Gd", "9d", 0.5, 0, 0.5], ["Mg", "3a", 0, 0, 0], ["Mg", "3b", 0, 0, 0.5], ["Sb", "9e", 0.5, 0, 0], ["O", "6c", 0, 0, 0.1152], ["O", "18h", 0.1352, 0.8648, 0.6886], ["O", "18h", 0.145, 0.855, 0.4436]], "relaxed_in": "r²SCAN", "starting_structure": "a guess, made by putting other elements into another crystal's structure, and relaxing or resizing it with learned potentials"}, "values": {"sites": {"Sb": {"isomer_shift_mm_per_s": 8.22, "quadrupole_coupling_mm_per_s": 6.74, "Vzz_1e21_V_per_m2": -15.4, "asymmetry": 0.23, "Vzz_axis": "along c (towards a neighbouring O)", "contact_hyperfine_field_T": null}}}, "ground_state": {"method": "r²SCAN", "program": "dft", "energy_above_hull_meV_per_atom": 0, "magnetic_order": "ferrimagnetic", "kind_of_order_is_decided_in_this_method": false}, "notes_on_the_results": {"notes": ["At Sb the calculation gives a contact hyperfine field of +0.2 to +2.4 T, counted as positive along the crystal's net spin moment.", "By Löwdin's projections, Sb's valence shell holds 0.97 s and 1.78 p electrons, of which the p orbital along the axis of Vzz holds 0.60 electrons, and the two across it 0.59 each on average. These counts move charge from anions to cations, so they compare only between sites with like neighbours, and to about 0.03 electron. In our tests an imbalance of under 0.2 electron followed the gradient poorly. In a few test crystals an s electron was worth about −19 mm/s of shift, and a p electron +1.", "The remaining notes are on the crystal's structure and ground state.", "The magnetic order is undecided, since the lowest states are too close to rank with confidence.", "The gap depends on the order: in r²SCAN and on the same k-points, another state, with opposed spins and no net moment, has a gap that is 0.14 eV wider."]}, "run_times": {"this_property": ["r²SCAN single point with electric field gradients (22 atoms, 196 k-points, spin-polarised): 83 s on 16 vCPUs (Intel Xeon).", "r²SCAN single point (22 atoms, 196 k-points, spin-polarised): 1.8 min on 16 vCPUs (Intel Xeon).", "Together these used 50 vCPU-minutes."]}}